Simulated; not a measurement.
{"formula": "MgNiGa", "space_group": "Imma", "property": "plasma frequency and Fermi velocity", "method": {"name": "r²SCAN", "program": "The DFT code and BoltzTraP2 26.3.1", "known_error": "In our tests on 28 metals, its plasma frequencies missed the measured ones by 13% in the median and were mostly too high, most of all in the magnets Fe and FeSn, at 1.7 and 2.6 times the measured."}, "notes": ["BoltzTraP2 interpolated the bands from 1000 irreducible k-points. The sums over the Fermi surface are at 300 K, without spin–orbit coupling. The plasma frequency is Drude's, unscreened. All electrons are taken to have one mean free path λ, which isn't calculated. Correlations that make electrons heavier are left out."], "values": {"plasma_frequency_eV": 4.8, "rms_fermi_velocity_1e5_m_per_s": 6.53, "resistivity_times_mean_free_path_1e-16_ohm_m2": 15.1, "lowest_plasma_frequency_eV": 3.68, "highest_plasma_frequency_eV": 5.78, "resistivity_times_mean_free_path_along_best_axis_1e-16_ohm_m2": 11.0, "resistivity_times_mean_free_path_along_worst_axis_1e-16_ohm_m2": 24.9}, "structure": {"cell": {"a": 5.051, "b": 5.072, "c": 6.747}, "sites": [["Mg", "4e", 0, 0.25, 0.6357], ["Ni", "4a", 0, 0, 0], ["Ga", "4c", 0.25, 0.25, 0.25]], "relaxed_in": "r²SCAN", "starting_structure": "a calculated one from the Open Quantum Materials Database"}, "ground_state": {"method": "r²SCAN", "program": "dft", "energy_above_hull_meV_per_atom": 15, "magnetic_order": "none"}, "notes_on_the_results": {"notes": ["The plasma frequency is 5.78 eV along c, 4.72 along a and 3.68 along b, with a root mean square of 4.80. On their own k-mesh, these sums have 0.30 states per eV and atom at the Fermi level.", "The resistivity times λ is 11.0 × 10⁻¹⁶ Ω m² along c, 14.7 along a and 24.9 along b, with a harmonic mean of 15.1.", "The remaining notes are on the crystal's structure and ground state.", "The crystal lies 15 meV per atom above another structure of this formula, one from our own calculations in space group Cmcm."]}, "run_times": {"this_property": ["r²SCAN single point with band energies, 3 runs (6 atoms, 8×8×8 k-mesh): from 19 s (bands at 171 k-points) to 24 s (bands at 320 k-points) on 4 vCPUs (AMD EPYC), summing to 62 s.", "r²SCAN single point with band energies, 2 runs (6 atoms, 8×8×8 k-mesh): 8 s (bands at 369 k-points) and 13 s (bands at 1,000 k-points) on 16 vCPUs (AMD EPYC).", "BoltzTraP2, band interpolation and Boltzmann transport, 3 runs (6 atoms, 4 bands): from 12 s (369 irreducible k-points) to 21 s (1,000 irreducible k-points) on 4 vCPUs (AMD EPYC), summing to 49 s.", "Together these used 13 vCPU-minutes."]}}